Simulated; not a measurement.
{"material": "amorphous SiO₂/largely crystalline HfO₂ with an oxide layer of 50% Dy and 50% Mg", "family": "dipole layers between amorphous silica and largely crystalline hafnia", "design": {"dopant": "Mg", "codopant": "Dy", "share": 50}, "added_cations_1e14_per_cm2": {"Dy": 3.63, "Mg": 3.63}, "method": "Learned potentials made this structure. NEP89 quenched the two films, and PET-MAD relaxed them, and then, with every mass set to 25 u, melted the middle of the stack at 5000 K, held it at 3200 K for 4.5 ps, cooled it to 1400 K in 9 ps and then to 100 K, and relaxed it. r²SCAN in our DFT code at 500 eV (PAW, Γ point, dipole correction) then relaxed it for up to 12 steps, towards 0.12 eV/Å. Atoms tagged 0 stayed where the potentials put them, and those tagged 2 moved as one body. The undoped stacks' and crystalline oxides' values were calculated beforehand in our DFT code, with the same PAW files. A threshold shift is the vacuum step of a blank, which is the same stack with a layer of HfO₂, less this stack's. The learned potential is poor for open 4f shells, so it melted Y in place of Dy, and only the DFT relaxation tells the two apart. There Dy is trivalent, with its 4f electrons held in the core, so their levels are left out of the gap.", "check_against_measurements": "This method missed its check: for six elements, differences between mean shifts were 0.32 V off, where 0.25 was allowed and predicting no change gives 0.44. That supports a large change's direction, and not its size. The other quantities are unchecked. Measured with Dy alone, in other stacks: about −0.25 V from a 1 nm cap, of which an unknown share reached the interface (Van Elshocht et al., Journal of Vacuum Science and Technology B 27, 209, 2009).", "limits": "There is no silicon channel, gate metal or fixed charge, and the layer was put at the interface by hand. The potentials have no explicit long-range electrostatics. PET-MAD's energies favour large dipoles more than r²SCAN's do, so it probably exaggerates differences between layers. The slab's free faces can set its gap. The melt's height is fixed by an assumed volume for each oxide, which the added thickness mostly repeats.", "note": "This is one small glass. Its step scatters from glass to glass by 0.6 to 1.2 V, depending on the layer, so only the mean of many is a prediction. A state's shares are as our DFT code divides it among the atoms, and another division would give other shares.", "caution": "Some of these results are doubtful; see the notes after them.", "zero_of_the_shifts": "The blank only adds HfO₂ to HfO₂, which should shift nothing, yet its vacuum step lies 0.26 ± 0.05 V from that of the stack with no layer, for an unknown cause. So the zero of these shifts is unsure by about that much, and those from the blank were mostly more negative than the measured ones.", "threshold_shift_of_all_cells_V": {"mean": -0.388, "standard_error": 0.078, "cells": 128, "mean_from_the_stack_with_no_layer": -0.124}, "r2SCAN": {"vacuum_step_hafnia_less_silica_eV": 0.996, "slab_gap_eV": 3.258, "highest_filled_state_shares": {"Si": 0.0, "O": 0.94, "Hf": 0.04, "Mg": 0.01, "Dy": 0.01}, "lowest_empty_state_shares": {"Si": 0.22, "O": 0.71, "Hf": 0.01, "Mg": 0.05, "Dy": 0.01}, "threshold_shift_V": -2.469, "largest_force_left_eV_per_angstrom": 0.309, "dopants": {"Dy": {"effective_coordination_number": 5.32, "oxygen_bond_angstrom": 2.274, "share_of_its_oxygens_on_Si": 0.14, "share_of_its_oxygens_on_Hf": 0.86}, "Mg": {"effective_coordination_number": 4.15, "oxygen_bond_angstrom": 2.008, "share_of_its_oxygens_on_Si": 0.47, "share_of_its_oxygens_on_Hf": 0.65}}, "Si_O_Si_bridges": 43, "oxygens_on_one_Si": 10, "O_O_bonds": 0}, "structure_from_the_learned_potentials": {"cell_angstrom": [10.5, 10.5, 29.0], "elements": "Si Si O O O O O Si O O Si O O O Si O O O Si O O Si Si O O O O Si O O O O Si O Si O Si O Si O O O O O Si O Si Si Si O O Si Si O O O O O O Si O O O O O Si O Si Si O Si O O O O Hf O Hf Hf Hf O O O O O O Hf Hf Hf O O O Hf Hf Hf O O O O O Hf O O O O Hf Hf O O Hf O Hf O O O Hf Hf O O O Hf Hf O O Hf O Hf Hf O Hf O Hf O O O O O O O O O O O O Mg O O Dy O O Mg O O O Dy Dy Mg O O Mg Dy O", "tags": "000111010100000011001001000110110001111011011111100000000101101100010110222122122112112112122112112122221111222212121212121111222122111111112222111111111111111111", "positions_angstrom": [[7.484, 8.54, 6.405], [7.099, 0.85, 6.393], [1.597, 6.34, 6.062], [3.26, 0.668, 15.117], [4.986, 4.318, 12.074], [8.152, 8.315, 10.761], [4.735, 9.194, 9.071], [1.612, 9.825, 11.557], [6.748, 2.186, 5.527], [8.188, 0.185, 12.037], [2.865, 2.581, 6.53], [6.34, 3.605, 7.637], [8.898, 7.745, 6.451], [1.711, 3.65, 6.093], [1.023, 4.974, 6.704], [5.766, 0.5, 7.293], [5.293, 6.772, 11.27], [8.557, 5.098, 12.315], [5.43, 6.338, 6.168], [4.28, 2.982, 5.889], [6.814, 2.4, 11.557], [6.027, 9.98, 8.543], [9.657, 0.68, 8.223], [9.899, 2.647, 11.48], [5.428, 6.012, 7.783], [2.886, 7.628, 8.019], [1.308, 4.886, 8.306], [4.213, 5.624, 11.396], [0.993, 6.623, 10.632], [9.919, 5.189, 6.512], [6.775, 0.074, 9.849], [0.64, 4.656, 12.338], [6.574, 5.019, 8.42], [10.076, 2.051, 9.018], [5.82, 3.424, 6.096], [1.764, 3.115, 10.271], [7.24, 1.394, 12.772], [2.009, 8.776, 15.429], [1.316, 6.136, 12.239], [6.456, 7.503, 5.738], [4.569, 2.588, 10.168], [9.804, 4.795, 10.028], [7.07, 8.876, 7.953], [0.421, 6.956, 13.27], [5.746, 3.417, 10.95], [6.522, 4.528, 9.964], [9.731, 4.257, 11.596], [2.091, 10.161, 14.555], [8.057, 9.918, 10.588], [3.097, 2.569, 8.129], [2.08, 8.963, 5.933], [1.762, 10.338, 6.763], [2.645, 7.499, 6.414], [8.332, 1.097, 7.413], [2.472, 10.2, 8.207], [7.482, 9.965, 5.593], [10.321, 6.966, 8.463], [2.426, 8.939, 10.407], [4.007, 6.961, 5.725], [0.466, 5.703, 9.401], [1.227, 0.742, 10.852], [2.395, 1.121, 6.009], [9.347, 10.085, 9.448], [3.559, 4.925, 9.983], [0.201, 0.15, 7.093], [9.241, 6.435, 7.341], [7.943, 5.784, 8.033], [0.504, 2.098, 10.397], [3.154, 8.936, 8.941], [0.178, 9.135, 11.82], [3.23, 3.335, 9.592], [5.884, 4.93, 5.44], [5.566, 4.148, 21.543], [5.569, 7.648, 21.536], [8.094, 0.654, 21.737], [5.92, 7.619, 19.106], [8.091, 7.653, 21.734], [4.31, 0.648, 23.12], [8.176, 2.524, 18.596], [9.56, 4.15, 23.132], [2.84, 7.645, 21.727], [9.092, 0.76, 18.966], [1.321, 2.328, 19.799], [0.319, 0.661, 21.539], [8.051, 2.215, 13.875], [10.299, 6.12, 17.957], [4.311, 4.146, 23.126], [0.526, 7.751, 16.99], [5.405, 0.44, 19.353], [5.6, 2.4, 23.5], [7.97, 7.528, 13.55], [0.315, 4.148, 21.549], [9.56, 7.651, 23.121], [7.553, 3.402, 15.503], [8.338, 5.652, 18.275], [3.16, 2.394, 23.555], [6.412, 0.342, 17.575], [9.302, 4.032, 19.155], [0.351, 9.403, 23.483], [9.815, 7.361, 15.469], [1.728, 9.399, 22.016], [0.318, 7.647, 21.539], [2.844, 0.651, 21.73], [3.161, 9.396, 23.541], [0.974, 3.526, 17.25], [0.601, 0.411, 19.233], [0.971, 4.363, 19.062], [1.64, 6.072, 19.966], [8.41, 5.906, 23.554], [9.563, 0.652, 23.124], [5.57, 0.658, 21.541], [1.724, 2.398, 22.029], [7.532, 5.498, 15.315], [5.599, 9.399, 23.488], [6.659, 2.288, 19.852], [6.976, 5.901, 22.026], [8.179, 9.717, 17.828], [8.091, 4.151, 21.746], [2.957, 4.185, 18.676], [3.161, 5.901, 23.552], [2.856, 7.614, 19.504], [6.978, 9.403, 22.024], [7.063, 5.942, 19.784], [4.404, 6.347, 19.598], [9.256, 5.824, 14.216], [5.337, 7.246, 17.229], [4.308, 7.646, 23.116], [1.723, 5.895, 22.028], [8.412, 9.402, 23.552], [5.262, 0.581, 15.29], [0.35, 5.903, 23.5], [6.976, 2.402, 22.031], [4.241, 1.859, 18.773], [5.837, 2.475, 15.645], [5.169, 9.076, 15.337], [8.185, 9.53, 15.819], [6.993, 9.385, 19.724], [1.296, 0.91, 17.483], [7.79, 7.641, 17.824], [1.742, 9.374, 19.904], [8.412, 2.401, 23.56], [5.599, 5.9, 23.492], [0.352, 2.398, 23.503], [2.84, 4.147, 21.743], [2.533, 2.359, 18.034], [2.404, 7.444, 17.587], [10.201, 9.203, 17.995], [6.865, 7.709, 15.625], [4.409, 9.109, 19.221], [2.919, 6.07, 12.331], [3.766, 8.114, 16.322], [8.649, 2.129, 16.665], [5.99, 0.636, 13.456], [9.67, 4.054, 14.97], [4.928, 4.121, 19.32], [0.167, 2.185, 15.842], [10.083, 8.228, 10.212], [7.159, 4.117, 17.62], [0.57, 0.288, 14.553], [7.149, 6.922, 11.834], [9.585, 9.049, 13.905], [2.442, 9.908, 12.937]]}, "structure_after_r2SCAN": {"cell_angstrom": [10.5, 10.5, 29.0], "elements": "Si Si O O O O O Si O O Si O O O Si O O O Si O O Si Si O O O O Si O O O O Si O Si O Si O Si O O O O O Si O Si Si Si O O Si Si O O O O O O Si O O O O O Si O Si Si O Si O O O O Hf O Hf Hf Hf O O O O O O Hf Hf Hf O O O Hf Hf Hf O O O O O Hf O O O O Hf Hf O O Hf O Hf O O O Hf Hf O O O Hf Hf O O Hf O Hf Hf O Hf O Hf O O O O O O O O O O O O Mg O O Dy O O Mg O O O Dy Dy Mg O O Mg Dy O", "tags": "000111010100000011001001000110110001111011011111100000000101101100010110222122122112112112122112112122221111222212121212121111222122111111112222111111111111111111", "positions_angstrom": [[7.484, 8.54, 6.405], [7.099, 0.85, 6.393], [1.597, 6.34, 6.062], [3.25, 0.952, 14.95], [5.072, 4.317, 12.028], [8.19, 8.287, 10.66], [4.735, 9.194, 9.071], [1.622, 9.821, 11.531], [6.748, 2.186, 5.527], [8.239, 0.156, 11.955], [2.865, 2.581, 6.53], [6.34, 3.605, 7.637], [8.898, 7.745, 6.451], [1.711, 3.65, 6.093], [1.023, 4.974, 6.704], [5.766, 0.5, 7.293], [5.357, 6.752, 11.11], [8.635, 5.234, 12.207], [5.43, 6.338, 6.168], [4.28, 2.982, 5.889], [6.93, 2.426, 11.527], [6.027, 9.98, 8.543], [9.657, 0.68, 8.223], [9.904, 2.649, 11.46], [5.428, 6.012, 7.783], [2.886, 7.628, 8.019], [1.308, 4.886, 8.306], [4.304, 5.594, 11.304], [1.04, 6.597, 10.604], [9.919, 5.189, 6.512], [6.792, 0.075, 9.828], [0.768, 4.561, 12.16], [6.574, 5.019, 8.42], [10.076, 2.051, 9.018], [5.82, 3.424, 6.096], [1.819, 3.041, 10.265], [7.306, 1.386, 12.733], [2.041, 9.043, 15.296], [1.44, 6.031, 12.178], [6.456, 7.503, 5.738], [4.628, 2.541, 10.166], [9.81, 4.77, 9.981], [7.07, 8.876, 7.953], [0.628, 6.806, 13.273], [5.812, 3.382, 10.928], [6.569, 4.502, 9.943], [9.769, 4.268, 11.574], [2.133, 10.389, 14.4], [8.08, 9.884, 10.519], [3.097, 2.569, 8.129], [2.08, 8.963, 5.933], [1.762, 10.338, 6.763], [2.645, 7.499, 6.414], [8.332, 1.097, 7.413], [2.472, 10.2, 8.207], [7.482, 9.965, 5.593], [10.321, 6.966, 8.463], [2.418, 8.912, 10.385], [4.007, 6.961, 5.725], [0.465, 5.695, 9.393], [1.17, 0.689, 10.772], [2.395, 1.121, 6.009], [9.361, 10.064, 9.404], [3.62, 4.867, 9.925], [0.201, 0.15, 7.093], [9.241, 6.435, 7.341], [7.943, 5.784, 8.033], [0.511, 2.09, 10.39], [3.154, 8.936, 8.941], [0.216, 9.097, 11.836], [3.277, 3.279, 9.6], [5.884, 4.93, 5.44], [5.465, 4.285, 21.108], [5.467, 7.786, 21.102], [7.993, 0.792, 21.303], [5.882, 7.736, 18.74], [7.99, 7.79, 21.3], [4.209, 0.786, 22.686], [8.175, 2.754, 18.36], [9.458, 4.288, 22.698], [2.739, 7.782, 21.293], [9.016, 0.958, 18.674], [1.235, 2.499, 19.343], [0.218, 0.798, 21.104], [8.26, 2.06, 13.817], [10.223, 6.353, 17.413], [4.21, 4.284, 22.691], [0.535, 8.025, 16.668], [5.281, 0.586, 18.947], [5.498, 2.538, 23.066], [7.916, 7.553, 13.388], [0.214, 4.286, 21.115], [9.459, 7.789, 22.687], [7.587, 3.574, 15.312], [8.276, 5.852, 17.675], [3.059, 2.532, 23.12], [6.321, 0.524, 17.151], [9.297, 4.312, 18.655], [0.25, 9.54, 23.049], [9.826, 7.858, 15.115], [1.627, 9.536, 21.582], [0.216, 7.784, 21.104], [2.743, 0.789, 21.295], [3.06, 9.534, 23.107], [1.005, 3.75, 16.737], [0.538, 0.583, 18.833], [0.986, 4.515, 18.59], [1.565, 6.208, 19.528], [8.309, 6.044, 23.119], [9.462, 0.79, 22.689], [5.469, 0.796, 21.106], [1.623, 2.536, 21.594], [7.798, 5.807, 15.574], [5.498, 9.537, 23.053], [6.544, 2.422, 19.446], [6.875, 6.038, 21.591], [8.11, 9.943, 17.564], [7.99, 4.289, 21.312], [2.966, 4.276, 18.268], [3.06, 6.039, 23.117], [2.814, 7.738, 19.133], [6.877, 9.54, 21.59], [6.991, 6.045, 19.29], [4.355, 6.476, 19.2], [9.317, 6.152, 14.096], [5.322, 7.285, 16.859], [4.207, 7.783, 22.681], [1.622, 6.033, 21.594], [8.311, 9.539, 23.118], [5.27, 0.782, 15.211], [0.249, 6.04, 23.065], [6.874, 2.54, 21.596], [4.179, 1.898, 18.133], [5.856, 2.741, 15.085], [5.068, 9.287, 15.121], [8.028, 9.826, 15.51], [6.894, 9.586, 19.32], [1.138, 1.108, 17.047], [7.73, 7.9, 17.49], [1.692, 9.524, 19.453], [8.311, 2.538, 23.125], [5.498, 6.037, 23.058], [0.25, 2.536, 23.068], [2.739, 4.285, 21.309], [2.495, 2.509, 17.486], [2.36, 7.491, 17.241], [10.108, 9.422, 17.664], [6.786, 7.962, 15.355], [4.347, 9.23, 18.709], [3.035, 6.021, 12.24], [3.749, 8.297, 16.138], [8.66, 2.323, 16.429], [6.045, 0.632, 13.344], [9.529, 4.224, 14.571], [4.968, 4.314, 18.858], [0.107, 2.391, 15.424], [10.146, 8.199, 10.24], [6.997, 4.123, 17.316], [0.591, 0.466, 14.25], [7.207, 6.871, 11.686], [9.376, 9.561, 13.774], [2.545, 10.034, 12.819]]}, "notes_on_the_results": {"known_limit": "Where our DFT code holds a lanthanide's 4f shell in the core, it uses pslibrary's PAW files with an added f projector. That projector was set by agreement with VASP, so a repeat in VASP isn't wholly independent. "}, "run_times": ["melt and quench of 2 cells with the learned potential PET-MAD, 64 runs (162 atoms): 2,444 to 7,464 s each on 4 vCPUs (AMD EPYC, Intel Xeon).", "r²SCAN relaxation in our DFT code, 128 runs (162 atoms): 111 to 1,557 s each on 16 vCPUs (AMD EPYC, Intel Xeon).", "HSE06 single point in our DFT code, 4 runs (162 atoms): 434 to 1,188 s each on 16 vCPUs (AMD EPYC, Intel Xeon)."]}